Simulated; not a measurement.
{"formula": "La2Ti3O9", "space_group": "P-1", "property": "orbital make-up of the electronic states", "method": {"name": "r²SCAN, with Löwdin's projections of the states", "program": "our DFT code", "known_error": "In our tests on 61 crystals, our DFT code and VASP agreed within 0.05 eV on a centre and 1 point on a share nine times in ten, but another choice of orbitals often changes a share by 10 to 60% of itself, and typically moves a centre by 0.1 eV, or by 0.3 for an early metal's d and 0.7 for a metal's p."}, "notes": ["Our DFT code projects the states on free atoms' orbitals, made orthogonal by Löwdin's method, and our own script averages over energy, so counts and shares are approximate.", "A shell's centre is the mean energy of the middle 80% of its filled states, over all its element's atoms, and its marks are the means around their 10% and 90% points. Its count includes its share of the bonds, so a formally empty shell has one too.", "What a shell has below the lowest energy that is counted, as in the 2s bands of N, O and F, is left out, so its count can be short.", "Energies are from the valence-band top, and states are counted down to −12 eV. A shell may have gaps between its marks, so its centre is a mean and needn't be a level. Weight in a distant band can pull a mark far out, and the centre too.", "The shares of the highest filled and the lowest empty state are means over any states that are degenerate with them. Those within 0.3 eV can differ, since a flatter band nearby can outweigh that state.", "The rest of the states lies in shells that aren't named, such as most elements' outer s, or in no orbital, as between the atoms. Most metals' empty p shells aren't projected on, so their neighbours' counts and shares take in part of that weight.", "The d shell of La is wide enough to take in part of the neighbours' states, so its weight in the filled states can be too high.", "The f shell of La is empty in the free atom, so its count is mixed in from other states, and its weight in the filled states depends much on the projection.", "The remaining notes are on the crystal's structure and ground state.", "In a wide-gap oxide of Ti, V, Nb, Ta, Mo or W, the gap in r²SCAN is typically 0 to 15% below the measured edge of absorption, by our tests."], "caution": "The crystal's structure or ground state is in some doubt; see the notes after the results.", "structure": {"cell": {"a": 5.839, "b": 7.977, "c": 8.858, "alpha": 108.43, "beta": 107.52, "gamma": 90.92}, "sites": [["La", "2i", 0.1206, 0.1924, 0.2147], ["La", "2i", 0.1937, 0.8171, 0.4193], ["Ti", "2i", 0.2378, 0.5218, 0.0058], ["Ti", "2i", 0.343, 0.4946, 0.6566], ["Ti", "2i", 0.424, 0.078, 0.8505], ["O", "2i", 0.005, 0.6703, 0.0555], ["O", "2i", 0.1191, 0.0055, 0.6908], ["O", "2i", 0.1572, 0.5655, 0.7953], ["O", "2i", 0.1448, 0.3072, 0.4988], ["O", "2i", 0.286, 0.9958, 0.0018], ["O", "2i", 0.3457, 0.5408, 0.2395], ["O", "2i", 0.4222, 0.6771, 0.6017], ["O", "2i", 0.4217, 0.9757, 0.3115], ["O", "2i", 0.4449, 0.3241, 0.9324]], "relaxed_in": "r²SCAN", "starting_structure": "a calculated one from the Materials Project"}, "values": {"filled_shells": {"La 5d": {"electrons_per_atom": 1.1, "centre_eV": -2.29, "lower_mark_eV": -3.5, "upper_mark_eV": -0.8}, "La 4f": {"electrons_per_atom": 0.2, "centre_eV": -1.3, "lower_mark_eV": -2.8, "upper_mark_eV": -0.3}, "Ti 3d": {"electrons_per_atom": 2.0, "centre_eV": -2.76, "lower_mark_eV": -4.0, "upper_mark_eV": -1.2}, "O 2p": {"electrons_per_atom": 4.8, "centre_eV": -1.89, "lower_mark_eV": -3.6, "upper_mark_eV": -0.4}}, "shares_within_0.3_eV_of_the_valence_band_top_percent": {"O 2p": 93, "Ti 3d": 2, "La 5d": 1, "La 4f": 1, "the rest": 3}, "shares_within_0.3_eV_of_the_conduction_band_bottom_percent": {"Ti 3d": 81, "O 2p": 14, "La 5d": 1, "La 4f": 1, "the rest": 3}, "shares_of_the_highest_filled_state_percent": {"O 2p": 93, "Ti 3d": 2, "La 4f": 2, "La 5d": 1, "the rest": 2}, "shares_of_the_lowest_empty_state_percent": {"Ti 3d": 81, "O 2p": 13, "La 5d": 2, "La 4f": 1, "the rest": 3}}, "ground_state": {"method": "r²SCAN", "program": "our DFT code", "energy_above_hull_meV_per_atom": 46, "magnetic_order": "none"}, "notes_on_the_results": {"notes": ["The remaining notes are on the crystal's structure and ground state.", "Another structure of this formula, one from the Materials Project in space group C2, lies 16 meV per atom below the crystal."]}, "run_times": {"this_property": ["Our DFT code, r²SCAN single point with density of states (28 atoms, 80 k-points, 560-point k-mesh for the density of states): 2.1 min on 16 vCPUs (AMD EPYC)."]}}